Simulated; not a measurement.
{"formula": "Sc2O2S", "space_group": "P-3m1", "property": "band gap", "method": {"name": "HSE06, without phonons or spin–orbit coupling, but for the values that name the coupling", "program": "dft", "known_error": "In our tests on 150 semiconductors to which it gave 1 to 4 eV, HSE06 missed the measured gap by 0.3 eV on average, and was up to about 1 eV too narrow in ionic ones."}, "structure": {"cell": {"a": 3.531, "c": 6.257}, "sites": [["Sc", "2d", "1/3", "2/3", 0.2866], ["O", "2d", "1/3", "2/3", 0.6294], ["S", "1a", 0, 0, 0]], "relaxed_in": "r²SCAN", "starting_structure": "a calculated one from the Alexandria database"}, "values": {"band_gap_eV": 3.19, "gap_type": "indirect", "valence_top_at": "A", "conduction_bottom_at": "K", "least_direct_gap_eV": 3.93, "least_direct_gap_at": "Γ", "band_gap_with_spin_orbit_eV": 3.16}, "ground_state": {"method": "r²SCAN", "program": "dft", "energy_above_hull_meV_per_atom": 7, "band_gap_eV": 2.37, "magnetic_order": "none"}, "notes_on_the_results": {"notes": ["The gap with spin–orbit coupling is HSE06's, less the 0.03 eV that the coupling takes from the gap in r²SCAN on this structure.", "The remaining notes are on the crystal's structure and ground state.", "The crystal lies 7 meV per atom above another structure of this formula, a measured one (COD 1537470) in space group P6_3/mmc."]}, "run_times": {"this_property": ["HSE06 single point with band energies (5 atoms, 196 k-points, bands at 2 k-points): 10 s on 16 vCPUs (AMD EPYC).", "r²SCAN+SOC single point with band energies (5 atoms, 196 k-points, with a search for the band edges over many further k-points): 6 s on 16 vCPUs (AMD EPYC).", "Together these used 4.3 vCPU-minutes.", "Of these, the runs added for a study of the band edges with spin–orbit coupling (methods run: r²SCAN+SOC) used 96 vCPU-seconds.", "A calculation may also rest on runs that weren't added for it."]}}